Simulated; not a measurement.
{"formula": "URhSn", "space_group": "P-62m", "property": "electric field gradients and quadrupole couplings", "method": {"name": "r²SCAN", "program": "dft", "known_error": "In our tests on 74 crystals, none a known magnet or with a U, 83 quadrupole couplings lay typically 10% from the measured ones, but small ones can be far off, and in four salts with nearly degenerate d orbitals Fe's Mössbauer splittings were mostly 1.6 to 3 times too large."}, "notes": ["The gradients are for atoms at rest. Vzz is the tensor's principal value of largest size. A site's number counts its element's sites in the structure's order.", "Spin–orbit coupling is left out, which can move the gradients at and beside U and Sn. In our tests it moved some heavy elements' by next to nothing, and Bi's in Bi₂Se₃ by over half.", "The remaining notes are on the crystal's structure and ground state.", "A partly filled 5f shell has several states in r²SCAN, and a calculation can end in one that is up to 0.1 eV per atom above the lowest, with another gap and another ranking of the magnetic orders. In our tests, r²SCAN's volumes for metals with moments on uranium ran from 4% too small to 7% too large.", "DFT can miss strong correlation in the 5f bands of uranium, so the real states at the Fermi level may be quite different.", "r²SCAN can give a metal moments that are too large, or that the real one lacks, and can choose the wrong order."], "caution": "Some of these results are doubtful; see the notes after them.", "values": {"sites": {"U": {"Vzz_1e21_V_per_m2": null}, "Rh1": {"Vzz_1e21_V_per_m2": 2.17, "asymmetry": 0.56, "Vzz_axis": "along c"}, "Rh2": {"Vzz_1e21_V_per_m2": 16.0, "asymmetry": 0.03, "Vzz_axis": "along c"}, "Sn": {"Vzz_1e21_V_per_m2": 9.28, "asymmetry": 0.27}}}, "structure": {"cell": {"a": 7.388, "c": 4.072}, "sites": [["U", "3f", 0.4153, 0, 0], ["Rh", "1a", 0, 0, 0], ["Rh", "2d", "1/3", "2/3", 0.5], ["Sn", "3g", 0.7487, 0, 0.5]], "relaxed_in": "r²SCAN", "starting_structure": "a calculated one from the Materials Project"}, "ground_state": {"method": "r²SCAN", "program": "dft", "energy_above_hull_meV_per_atom": 0, "magnetic_order": "antiferromagnetic", "kind_of_order_is_decided_in_this_method": false}, "notes_on_the_results": {"notes": ["In 10²¹ V/m², Vzz comes out as −10.6 (asymmetry 0.36) at U. That isn't given as a value, since the f shell may be partly filled, and this calculation can't be relied on for which of its orbitals are filled.", "By Löwdin's projections, Rh1's d orbitals hold 8.36 electrons, and dxy + dx²−y² − (dxz + dyz)/2 − dz² is +0.08, with z along the axis of Vzz; Rh2's d orbitals hold 8.30 electrons, and dxy + dx²−y² − (dxz + dyz)/2 − dz² is +0.08, with z along the axis of Vzz. These counts move charge from anions to cations, so they compare only between sites with like neighbours, and to about 0.03 electron. A positive imbalance makes Vzz more positive, but uneven p orbitals, which aren't counted, often outweigh it.", "At Sn, a coarser mesh of k-points may change the gradient by up to a quarter, or by 0.04 × 10²¹ V/m² where it is small.", "The gradients are those of the magnetic state, whose order, uneven filling of the orbitals or slight distortion can give a site a gradient or an asymmetry that the structure's symmetry forbids. Where it makes a site's atoms differ, the largest is given. Vzz runs from −10.6 to −9.7 at U and from +8.91 to +9.28 at Sn.", "The remaining notes are on the crystal's structure and ground state.", "Learned potentials relaxed some other structures of this formula and put them higher, and DFT didn't calculate them, so one may still be lower.", "The ground state's moments on uranium are the spins alone, without the orbital moments that spin–orbit coupling brings. The real moments on uranium, and their order, may be quite different, and in many such metals they vanish.", "The magnetic order is undecided, since the lowest states are too close to rank with confidence.", "In its magnetic order, a distortion strains the crystal by up to 0.2%, which is averaged out in the structure that is given."]}, "run_times": {"this_property": ["r²SCAN single point with electric field gradients, 2 runs (18 atoms, spin-polarised): 4.4 min (240 k-points) and 10 min (576 k-points) on 16 vCPUs (AMD EPYC).", "r²SCAN single point (18 atoms, 288 k-points, spin-polarised): 6.0 min on 16 vCPUs (AMD EPYC).", "Together these used 5.6 vCPU-hours."]}}